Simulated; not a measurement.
{"formula": "K2F3", "space_group": "Imma", "property": "band gap", "method": {"name": "HSE06, without phonons or spin–orbit coupling", "program": "dft", "known_error": "We have no test on such magnets, and in our tests on 44 magnetic insulators of 3d metals HSE06 missed the measured gap by 0.7 eV on average."}, "notes": ["The least direct gap is taken within one spin.", "HSE06's band edges were sought on its k-mesh, at points where the ground state's bands lie at or near their edges, and where its own levels pointed to a narrower gap. So a place that symmetry doesn't fix is usually taken from those bands, and is only rough.", "Coordinates of k are in the reciprocal axes of the conventional cell.", "The remaining notes are on the crystal's structure and ground state.", "r²SCAN can choose the wrong magnetic order, or give one to a crystal that really has none."], "caution": "The crystal's structure or ground state is in some doubt; see the notes after the results.", "values": {"band_gap_eV": 2.95, "gap_type": "between opposite spins", "valence_top_at": "Γ", "conduction_bottom_at": "near k = (0, 0, 0.67)", "least_direct_gap_eV": 2.97, "least_direct_gap_at": "near k = (0, 0.14, 0.63)", "sizes_of_the_largest_moments_within_atomic_spheres_μB": {"F": 0.48}}, "structure": {"cell": {"a": 5.209, "b": 10.115, "c": 7.341}, "sites": [["K", "4a", 0, 0, 0], ["K", "4e", 0, 0.25, 0.4317], ["F", "4e", 0, 0.25, 0.0781], ["F", "8h", 0, 0.0218, 0.6293]], "relaxed_in": "r²SCAN", "starting_structure": "a calculated one from the Alexandria database"}, "ground_state": {"method": "r²SCAN", "program": "dft", "energy_above_hull_meV_per_atom": 21, "band_gap_eV": 1.12, "magnetic_order": "ferromagnetic", "kind_of_order_is_decided_in_this_method": false}, "notes_on_the_results": {"notes": ["The valence top is in the majority spin, and the conduction bottom in the other.", "The remaining notes are on the crystal's structure and ground state.", "The magnetic order is undecided, since the lowest states are too close to rank with confidence."]}, "run_times": {"this_property": ["HSE06 single point with band energies (10 atoms, 45 k-points, bands at 6 k-points, spin-polarised): 15 s on 16 vCPUs (AMD EPYC)."]}}